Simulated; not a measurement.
{"formula": "LiNbO3", "space_group": "R3c", "property": "point defect", "of": {"defect": "Li vacancy"}, "method": {"name": "r²SCAN supercell at one k-point, searched from several starting structures in PBEsol, corrected for its size, and set against HSE06's band edges, with the energies of the states that are stable or nearly so from a larger supercell of 190 atoms", "program": "VASP 6.6.1, with our DFT code for the band edges and the permittivity, and pydefect 0.10.1 for the correction", "known_error": "This sort of defect wasn't checked systematically, but donors' levels deeper than 0.1 eV were 0.4 eV from measured ones on average, and anion vacancies' 0.6 eV; formation energies were 0.5 eV off for Schottky and Frenkel pairs, nearly all in halides, and a like calculation of neutral oxygen vacancies was 0.8 eV off; those tests had no larger supercell."}, "notes": ["Charges from +3 to −1 were calculated, in a supercell of 80 atoms whose images lie 10.3 Å apart. There, at one mean-value k-point, away from Γ, VASP relaxed 14 defect structures with PBEsol, and then, with r²SCAN, the best at each charge that the defect held. A relaxation stops, often at its first step in the second functional, once it is predicted to gain under 4 meV more in the first or 8 meV in the second, and that gain is counted. One that runs out of steps may have up to 50 meV left. The size correction (after Kumagai and Oba) uses a static permittivity of 24 to 39 by axis.", "Only the nearest neighbours are listed, so longer bonds may be left out. In such a compound of Nb, HSE06's gap may be too wide as well as too narrow, and the levels' depths err with it. The edges' error also passes into the formation energies of charged states, and of those with a shallow or localised carrier.", "The remaining notes are on the crystal's structure and ground state.", "In a wide-gap oxide of Ti, V, Nb, Ta, Mo or W, the gap in r²SCAN is typically 0 to 15% below the measured edge of absorption, by our tests."], "caution": "Some of these results are doubtful; see the notes after them.", "values": {"host_band_gap_eV": 5.03, "stable_charges": null, "transition_levels": [{"charges": "+2/+1", "above_valence_band_eV": null, "below_conduction_band_eV": null}, {"charges": "+1/-1", "above_valence_band_eV": null, "below_conduction_band_eV": null}], "formation_energy_with_fermi_level_at_valence_band_top_eV": {"+2": 0.0, "+1": null, "-1": 3.23}, "formation_energy_with_fermi_level_in_mid_gap_eV": 0.71, "growth_for_these_energies": {"favours_the_defect": "most", "chemical_potentials_from_elements_at_0_K_eV": {"Li": -3.24}, "in_equilibrium_with": ["O₂ gas at 1000 K and 1 bar", "solid LiNb₃O₈ from the Materials Project"]}, "opposite_growth": {"chemical_potentials_from_elements_at_0_K_eV": {"Li": -1.74}, "in_equilibrium_with": ["solid Li₃NbO₄ from the Materials Project", "solid LiNbO₂ from the Materials Project"], "adds_to_formation_energy_eV": 1.5}, "unpaired_electrons": {"+2": 1, "+1": 0, "-1": 0}}, "structure": {"cell": {"a": 5.137, "c": 13.885}, "sites": [["Li", "6a", 0, 0, 0], ["Nb", "6a", 0, 0, 0.2178], ["O", "18b", 0.0448, 0.3436, 0.2808]], "relaxed_in": "r²SCAN", "starting_structure": "a measured one from the Crystallography Open Database"}, "ground_state": {"method": "r²SCAN", "program": "our DFT code", "energy_above_hull_meV_per_atom": 0, "magnetic_order": "none"}, "notes_on_the_results": {"notes": ["Aligned by the mean electrostatic potential, HSE06's valence-band top lies 0.72 eV below r²SCAN's, and its conduction-band bottom 0.37 eV above r²SCAN's, whose gap is 3.94 eV with the supercell's settings. Unless it is said below, a deep level stays put while those edges move, so its depth changes by that edge's shift.", "With r²SCAN, VASP also relaxed the states that are stable or nearly so in a larger supercell, of 190 atoms whose images lie 13.7 Å apart, and corrected them likewise. That changed their energies by −0.10 eV at +2, −0.01 eV at +1, +0.01 eV at 0 with the hole trapped and −0.02 eV at −1. The results include those changes, while the structures, the relaxation that follows a capture and any other state's energy are the first cell's. Counting from the valence-band top, the first cell alone gave (+2/−1) at 1.05 eV. Not all of that is settled.", "At a charge of −1, its 6 nearest O (at first 2.05 to 2.24 Å away) move about 0.1 Å outwards. At a charge of +2, with one unpaired electron and 88% of the atoms' spin on two O, its 6 nearest O (at first 2.05 to 2.24 Å away) move by up to 0.2 Å outwards and 0.4 Å inwards.", "At a charge of +1 it or the atoms near it can rearrange, but the best such structure that was found misses being stable by 0.26 eV where it comes nearest: one O atom nearby moves 1.0 Å towards the site, and then has 1 O at 1.51 Å.", "The following capture's numbers are only for information, and aren't settled, since one of its two states is never stable. At a charge of 0 the defect can capture an electron from the conduction-band bottom, which frees 4.18 eV. The atoms then move, by 2.8 amu^½ Å in mass-weighted distance, and give 1.35 eV to phonons, so the emission peaks at 2.84 eV. Of that relaxation, 0.34 eV is the correction for the cell's size, mostly for the ions' polarisation beyond it. The motion and its forces are only those within the cell. By the forces that set off that motion, the phonons' mean energy is 55 meV, and so the Huang–Rhys factor is 24. That makes the band 0.64 eV wide at half its height in the cold, and 0.72 eV at 300 K. The two states' parabolas cross 1.5 eV up, which is the classical barrier to capture without light. Any error in HSE06's gap passes into these energies. This capture is at the level (0/−1), 0.85 eV above the valence-band top and 4.18 eV below the conduction-band bottom. That isn't among the levels above, since the state at a charge of 0 misses being stable by 0.23 eV where it comes nearest. In that state the hole traps itself. 73% of its orbital is on one O. The O's 2 bonds to Nb, of 1.87 to 2.11 Å, lengthen by between 0.12 and 0.23 Å, and its bond to Li, of 1.99 Å, lengthens by 0.01 Å.", "The closed shell at a charge of +1 came out unstable beside a stable open one, from whose structure it wasn't started. So a lower form or spin of it may have been missed, and its energy and levels aren't settled. With the Fermi level at the valence-band top, Nb on Li's site and a distant vacancy of Nb together cost 6.1 eV less, so there this vacancy may turn into such a pair.", "These numbers aren't settled, and are only for information. The charges that came out stable are +2 and −1. With the Fermi level at the valence-band top, the formation energy came out at 1.34 eV at a charge of +1. Counted from the valence-band top, the runs put the level (+2/−1) at 1.08 eV.", "With the Fermi level at the valence-band top, the formation energy is 2.38 eV at a charge of 0. By these runs that charge is never stable.", "O₂ is taken as no richer than at 1000 K and 1 bar, and all else is at 0 K. With the Fermi level less than 1.80 eV below the conduction-band bottom its energy is below zero, so it would form until it had pushed the Fermi level back."]}, "run_times": {"this_property": ["Our DFT code, r²SCAN single point (10 atoms, 108 k-points): 6 s on 4 vCPUs (AMD EPYC).", "Our DFT code, HSE06 single point with band energies (10 atoms, 4×4×4 k-mesh, bands at 5 k-points): 23 s on 16 vCPUs (AMD EPYC).", "Our DFT code, r²SCAN single point with band energies (10 atoms, 6×6×6 k-mesh, bands at 4 k-points): 8 s on 4 vCPUs (AMD EPYC).", "Our DFT code, r²SCAN DFPT Γ-point phonons, permittivity and Born charges with their ground state (10 atoms, 108 k-points, 108-point k-mesh for the density and further k-points of its own for the field's response): 26 s on 4 vCPUs (AMD EPYC 9R45).", "pydefect, finite-size charge corrections, 26 runs: 2 to 3 s each on 4 vCPUs (AMD EPYC), summing to 56 s.", "Its runs, timed or not, include those on the perfect crystal, and any on an element, but not those behind its hull of competing phases."]}}